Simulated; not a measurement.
{"formula": "ScNi", "space_group": "Pm-3m", "property": "relaxed structure and ground state", "method": {"name": "MS2", "program": "VASP 6.6.1", "in_general": "The crystal is relaxed with density functional theory in VASP, a plane-wave PAW code, using MS2, a meta-GGA functional, with spin. DFT starts from a learned potential's guess (PET-MAD or PET-OMat) where that lies near the starting structure, and from the starting structure too where the guess goes far. A few collinear magnetic orders are tried wherever a moment survives, and the relaxation keeps the starting symmetry unless such an order lowers it. All this is at 0 K, for perfectly ordered crystals, without zero-point energy, spin–orbit coupling, a Hubbard U or long-range dispersion forces. VASP gives the energies, forces and stresses, and our own optimiser moves the atoms and the cell, with the stress corrected for the finite cutoff. In our tests, runs on one structure settled in states up to 0.17 eV per atom apart, and volumes were up to 8% too small."}, "values": {"volume_Å3_per_atom": 15.49, "density_g_per_cm3": 5.56, "formation_energy_eV_per_atom": -0.421, "band_gap_eV": 0.0, "magnetic_order": "none"}, "structure": {"cell": {"a": 3.141}, "sites": [["Sc", "1a", 0, 0, 0], ["Ni", "1b", 0.5, 0.5, 0.5]], "relaxed_in": "MS2", "starting_structure": "a measured one from the Crystallography Open Database", "before_relaxation": {"space_group": "Pm-3m", "cell": {"a": 3.171}, "sites": [["Sc", "1a", 0, 0, 0], ["Ni", "1b", 0.5, 0.5, 0.5]]}}, "measured": ["Measured at an unlisted temperature: a = 3.171 Å (Transactions of the Metallurgical Society of AIME 224, 1082, 1962; COD 1523178). The relaxed volume is 2.8% smaller."], "notes_on_the_results": {"notes": ["Relaxed ScNi: space group Pm-3m, 2 atoms in the primitive cell, 15.49 Å³ per atom, 5.56 g/cm³", "Neighbours: Sc has 8 Ni at 2.72 Å and 6 Sc at 3.14 Å. Ni has 8 Sc at 2.72 Å and 6 Ni at 3.14 Å.", "Formation energy: −0.421 eV per atom, from hcp Sc (space group P6_3/mmc, ferromagnetic in MS2, unlike the real metal) and ferromagnetic fcc Ni (space group Fm-3m).", "Magnetism: no moments. No lower state came from starting with parallel or opposed spins. The first, coarse run had moments, which died in the relaxation.", "Band gap (MS2): none, so it is a metal. The density of states at the Fermi level, averaged over about 0.1 eV, is 0.67 per eV per atom."]}, "run_times": {"this_calculation": ["VASP, MS2 single point, 10 runs (light settings): from 44 s (2 atoms, 1,458 k-points) to 11 min (4 atoms, 864 k-points, spin-polarised) on 4 vCPUs, summing to 29 min.", "The learned potential PET-OMat, finite-difference Hessian to precondition DFT's relaxation, 3 runs (2 atoms): 6 to 7 s each on 4 vCPUs (AMD EPYC), summing to 19 s.", "VASP, MS2 relaxation, 3 runs (2 atoms, 3 steps): from 3.1 min (3,456 k-points) to 6.0 min (1,458 k-points, spin-polarised) on 4 vCPUs, summing to 13 min.", "VASP, MS2 single point with band energies (2 atoms, 1,372 k-points, bands at 140 k-points): 2.8 min on 4 vCPUs (AMD EPYC).", "Together these used 3.0 vCPU-hours."]}}